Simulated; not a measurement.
{"formula": "InSbO4", "space_group": "Cmmm", "property": "Bader charges", "method": {"name": "r²SCAN, with Bader's analysis of the density", "program": "our DFT code", "known_error": "In our tests on over 100 crystals, our DFT code's and VASP's mean charges of an element differed by 0.01 e in the median, and by about 0.3 e at most, in perchlorates, where our DFT code's match a calculation with all the electrons."}, "notes": ["A Bader charge is not an oxidation state: in a salt it's usually smaller, and in an alloy it also counts how the atoms share the space.", "Our own script averages the atoms' charges, and gives any maximum of the density on a bond between two like atoms of a non-metal or metalloid to those atoms.", "The values leave out spin–orbit coupling.", "The remaining notes are on the crystal's structure and ground state.", "The gap of an oxide of Zn, Cd, In or tetravalent Sn in r²SCAN is often half the real one."], "structure": {"cell": {"a": 6.657, "b": 6.964, "c": 3.187}, "sites": [["In", "2a", 0, 0, 0], ["Sb", "2c", 0.5, 0, 0.5], ["O", "4h", 0.2083, 0, 0.5], ["O", "4i", 0, 0.3173, 0]], "relaxed_in": "r²SCAN", "starting_structure": "a calculated one from the Open Quantum Materials Database"}, "values": {"mean_charges_e": {"In": 2.05, "Sb": 3.07, "O": -1.28}, "mean_basin_volumes_Å3": {"In": 11.2, "Sb": 9.3, "O": 13.3}}, "ground_state": {"method": "r²SCAN", "program": "our DFT code", "energy_above_hull_meV_per_atom": 24, "magnetic_order": "none"}, "notes_on_the_results": {"notes": ["The remaining notes are on the crystal's structure and ground state.", "The crystal lies 24 meV per atom above another structure of this formula, one from Alexandria in space group P2_1/c."]}, "run_times": {"this_property": ["Our DFT code, r²SCAN single point with Bader charges (6 atoms, 512 k-points): 9 s on 4 vCPUs (AMD EPYC)."]}}